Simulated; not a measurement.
{"formula": "La2Mg", "space_group": "I4/mmm", "property": "optical response and colour of a metal", "method": {"name": "r²SCAN", "program": "dft", "known_error": "In our tests on 21 metals, its reflectance near 633 nm missed the measured one by 4 percentage points in the median, but by 19 to 28 in copper, TiN and AuAl₂, and in an earlier test by 38 in VN."}, "notes": ["The spectrum is that of independent particles, without local fields or spin–orbit coupling. The free electrons' damping isn't calculated, but taken as 0.1 eV. The transitions between bands are smeared by 0.1 eV, and their lifetimes, which would smooth peaks and dips, are left out.", "A reflectance is a flat surface's at normal incidence, and the colour is that of its mirror reflection in daylight. They and ε are means over polarisations. The film is free-standing and has that mean ε, and the sunlight is AM1.5G. The sphere is far smaller than the wavelength, and a value for a range is a mean over photon energy.", "These are the figures of the magnetic order that is given, and can change much with that order. The plasma energy and colour can be far off if the moments are false. r²SCAN misplaces the f levels of La, so the transitions from or to them are unreliable.", "The lowest plasmon is taken as the first energy at which ε₁ rises through zero with an ε₂ under 2, or under 5 if that zero is sharp. The strongest peak of energy loss can lie far higher. Over 8 eV ε₁ often grazes zero, so the plasmon can be many eV wide, and another zero could have counted. Its energy hasn't been tested against measurement.", "The remaining notes are on the crystal's structure and ground state.", "r²SCAN can give a metal moments that are too large, or that the real one lacks, and can choose the wrong order."], "caution": "The crystal's structure or ground state is in some doubt; see the notes after the results.", "structure": {"cell": {"a": 3.983, "c": 12.831}, "sites": [["La", "4e", 0, 0, 0.3467], ["Mg", "2a", 0, 0, 0]], "relaxed_in": "r²SCAN", "starting_structure": "a calculated one from the Alexandria database"}, "values": {"unscreened_plasma_energy_of_free_electrons_eV": 3.49, "polarisation_of_plasmon_and_onset": "none, as they are those of the mean ε", "lowest_plasmon_eV": 10.33, "interband_onset_eV": null, "reflectance_percent": {"450 nm": 61, "550 nm": 66, "633 nm": 64, "650 nm": 63}, "permittivity_at_633_nm": {"ε1": -8.5, "ε2": 23}, "interband_ε2": {"0.5 eV": 63, "0.75 eV": 49, "1 eV": 39, "1.25 eV": 28, "1.5 eV": 27, "2 eV": 22, "3 eV": 8.6, "5 eV": 3.3}, "plasmonic_quality_−ε1/ε2_at_633_nm": 0.36, "colour_CIELAB": {"L*": 85, "a*": -2, "b*": 3, "C*": 4}, "sunlight_absorbed_by_an_opaque_piece_percent": 36, "daylight_through_a_10_nm_film_percent": 23, "width_of_hyperbolic_range_eV": 0.0, "absorption_of_a_small_sphere_in_water_um2_per_um3": {"400 to 700 nm": 19, "700 to 1350 nm": 4.9}, "mean_interband_ε2_from_800_to_2500_nm": 40}, "ground_state": {"method": "r²SCAN", "program": "dft", "energy_above_hull_meV_per_atom": 7, "magnetic_order": "ferromagnetic", "kind_of_order_is_decided_in_this_method": false}, "notes_on_the_results": {"notes": ["The free electrons' plasma energy is 3.49 eV (3.5 across c and 3.6 along c). With the transitions between bands, the lowest plasmon lies at 10.33 eV, where the mean ε₁ rises through zero and ε₂, with the free electrons' part, is 0.38.", "The mean ε₂ of the transitions between bands is already over 1 at 0.3 eV, the lowest energy that is looked at, so no onset is given. A clear window, in which it stays under 1 just above the plasmon, is looked for only where the plasmon lies under 5 eV.", "At 633 nm, depending on the polarisation, it reflects 65% across c and 61% along c, a contrast of 4 points.", "The absorption of a small sphere of it in water has no strong, clear peak between 0.5 and 5 eV, but rises to 146 μm² per μm³ by 5 eV. The sphere's plasmon needs ε₁ near −3.5 and a small ε₂.", "From 1.27 eV to 1.51 eV, ε₁ is negative for one polarisation and positive for another, and that is the widest of several such stretches. But to count as hyperbolic it has to be larger in size than ε₂ in both, and no such range is 0.05 eV wide. Within that stretch it comes nearest at 1.40 eV, where ε is −6.6 + 26i across c and 3.5 + 30i along c.", "The remaining notes are on the crystal's structure and ground state.", "Learned potentials relaxed some other structures of this formula and put them higher, and DFT didn't calculate them, so one may still be lower."]}, "run_times": {"this_property": ["r²SCAN single point with independent-particle optics (3 atoms, 2,304 k-points, 1,152-point k-mesh for the optics, 70 bands, k·p interpolation between the k-points, spin-polarised): 2.0 min on 4 vCPUs (Intel Xeon)."]}}